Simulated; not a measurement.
{"formula": "Rb2YInI6", "space_group": "R3", "property": "band gap under pressure", "method": {"name": "r²SCAN+rVV10, from cells of slightly less and more volume with the shape and atoms relaxed, at 0 K", "program": "dft", "known_error": "In our tests of r²SCAN on nine mostly stiff crystals without moments, the gap's dE/d ln V was on average 1.0 eV from the measured one and its dE/dP 7 meV per GPa, though a soft crystal's error per GPa can be many times that."}, "notes": ["The slopes leave out spin–orbit coupling, which can change them.", "The remaining notes are on the crystal's structure and ground state.", "The gap of a halide in r²SCAN+rVV10 is typically 25 to 35% too narrow, by our tests."], "caution": "Some of these results are doubtful; see the notes after them.", "values": {"gap_slope_with_pressure_meV_per_GPa": null, "gap_slope_with_log_volume_eV": null, "least_direct_gap_slope_with_log_volume_eV": null, "hydrostatic_bulk_modulus_GPa": null}, "structure": {"cell": {"a": 8.899, "c": 20.082}, "sites": [["Rb", "3a", 0, 0, 0], ["Rb", "3a", 0, 0, 0.4837], ["Y", "3a", 0, 0, 0.7202], ["In", "3a", 0, 0, 0.2254], ["I", "9b", 0.0242, 0.4187, 0.4694], ["I", "9b", 0.084, 0.7132, 0.2984]], "relaxed_in": "r²SCAN+rVV10", "starting_structure": "a calculated one from the Alexandria database"}, "ground_state": {"method": "r²SCAN+rVV10", "program": "dft", "energy_above_hull_meV_per_atom": 44, "band_gap_eV": 2.66, "band_gap_with_spin_orbit_eV": 2.58, "magnetic_order": "none"}, "notes_on_the_results": {"notes": ["Under pressure the cell's shape doesn't follow smoothly, so the numbers that follow may be far off, and don't count as results. With 2% less and more volume (steps of 0.02 in ln V), and the shape and atoms relaxed, the pressure changes by +0.24 and −0.19 GPa, which is a bulk modulus of 10.8 GPa. Each 1% of volume changes a by −0.34% and c by 1.68%. The r²SCAN+rVV10 gap changes by −68 meV when squeezed and by +30 meV when stretched. Those make no single slope, as the top of the valence bands moves to another k-point when squeezed. The squeezed side alone gives a dE/d ln V of 3.39 eV and the stretched side 1.52, and neither counts as a result. The least direct gap changes by −70 meV when squeezed and by +66 meV when stretched, so its dE/d ln V is 3.39 eV and its dE/dP is −314.2 meV per GPa.", "Its elastic constants didn't settle whether the structure is mechanically stable, and these results are for it with its symmetry kept."]}, "run_times": {"this_property": ["r²SCAN+rVV10 relaxation in a fixed cell, 7 runs (10 atoms, 98 k-points): from 6 s (1 step) to 32 s (6 steps) on 16 vCPUs, summing to 2.7 min.", "r²SCAN+rVV10 single point with band energies, 3 runs (10 atoms, 3×3×3 k-mesh): from 9 s (bands at 30 k-points) to 11 s (bands at 31 k-points) on 16 vCPUs (Intel Xeon), summing to 29 s.", "Together these used 51 vCPU-minutes."]}}